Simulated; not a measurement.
{"formula": "SnTe2", "space_group": "P-3m1", "property": "phonon-limited electrical resistivity", "method": {"name": "An attempt at harmonic phonons and their coupling to the electrons by linear response in PBEsol, with spin–orbit coupling, and then at the Boltzmann equation, whose result our own script scales to the converged plasma energy", "program": "dft"}, "notes": ["The second relaxation and the linear response have no dispersion forces.", "The second relaxation has no spin–orbit coupling.", "It's in PBEsol since we don't run r²SCAN's linear response with spin–orbit coupling."], "caution": "Some of these results are doubtful; see the notes after them.", "values": {"resistivity_300K_microohm_cm": null}, "structure": {"cell": {"a": 4.14, "c": 6.513}, "sites": [["Sn", "1a", 0, 0, 0], ["Te", "2d", "1/3", "2/3", 0.2678]], "relaxed_in": "r²SCAN+rVV10", "starting_structure": "a calculated one from the Alexandria database"}, "ground_state": {"method": "r²SCAN+rVV10", "program": "dft", "energy_above_hull_meV_per_atom": 50, "magnetic_order": "none"}, "notes_on_the_results": {"notes": ["No value is given. PBEsol relaxes it to a rather different crystal.", "The run's numbers follow all the same. They may be far off.", "The DFT code relaxed the crystal again in PBEsol, where its volume is 6.5% smaller, its cell's proportions change by 20% and its atoms move by up to 0.26 Å. Linear response gave its harmonic phonons and their coupling to the electrons, with spin–orbit coupling, on a mesh that stands for a supercell 16 Å wide. The electrons' smearing of 0.4 eV, with which the phonons were calculated, can hide a weak charge-density wave. For the sums over the Fermi surface, the phonons and their coupling were interpolated onto a much denser mesh.", "By the Boltzmann equation, phonons give a perfect crystal 23.7 μΩ cm at 300 K, as the inverse of its mean conductivity. It is 27.2 in the plane of a and b, and 18.9 along c.", "Carriers, in PBEsol: a plasma energy of 6.66 eV, 0.52 states per eV per atom at the Fermi level, and a root mean square speed of 0.99 × 10⁶ m/s. The plasma energy is a root mean square over directions. It is 6.26 in the plane of a and b, and 7.40 along c.", "Scattering: λ = 0.77, and λ_tr = 0.91 with each collision counted by how much it turns the current. Half of λ_tr comes from phonons under 7.3 meV. The lifetime, by Drude's formula, is 4.65 fs.", "In μΩ cm, the resistivity is 1207 λ_tr over the square of the plasma energy in eV, times 0.99 for how fully 300 K excites the phonons, and times 0.97 for the rest: the current favours the states that scatter least, and the bands change within kT of the Fermi level. With only the temperature and the phonons' excitation changed, as in Ziman's formula, it rises by 0.340% per K at 300 K, and falls to 5.29 μΩ cm at 77 K, where that formula errs high. Half of the resistivity at 77 K comes from phonons under 6.5 meV.", "The mean free path, weighted by the current, is 4.90 nm. A square wire 8 nm wide along c, the best of three directions at right angles, would have 30.6 μΩ cm, if its walls scatter every electron diffusely. Wires in other directions may differ: in our two tests on cubic metals, they gave up to 7% more in NiAl, and about twice as much in ReO₃.", "By Drude's formula, the resistivity is scaled from the plasma energy on the Fermi surface's mesh to the converged one. The mean free path isn't scaled, and its change with the mesh isn't given. With an eighth of the points on the mesh for the Fermi surface, the resistivity comes out 2% lower, and changes by up to 2% along single directions, and the wire's differs by 1%. The full mesh's density of states is within 3% of the converged one. There were 2 runs, in which the phonons' mesh, the k-points and the Fermi surface's mesh stood for supercells of the following widths. At 13, 39 and 103 Å, the softest phonons depended much on their interpolation, and λ was 0.76. The run at 16, 32 and 127 Å gave this result. At q = (0.5, 0, 0.5) in the reciprocal axes of the cell that is given, where a distortion would double the primitive cell, the phonons are merely interpolated, so an instability there could be missed. Correcting the interpolated phonons on a finer mesh of k-points moves λ by an estimated 15%, so it is rougher than usual.", "The remaining notes are on the crystal's structure and ground state.", "The crystal's relaxation moved far from the starting structure.", "Another structure of this formula, one built by analogy with a form of SnS₂, in space group P6_3mc, lies 8 meV per atom below the crystal."], "on_the_method": {"known_error": "In our tests on 16 heavy metals it gave 0.6 to 1.3 times the measured resistivities, and typically 0.85 times. Those runs had passed the checks that this one failed."}}, "run_times": {"this_property": ["PBEsol single point (3 atoms, 144 k-points): 5 s on 4 vCPUs (Intel Xeon).", "PBEsol relaxation, 3 runs (3 atoms): from 14 s (450 k-points, 11 steps) to 20 s (525 k-points, 6 steps) on 4 vCPUs (Intel Xeon), summing to 49 s.", "PBEsol+SOC DFPT electron–phonon coupling with its ground state, Boltzmann resistivity and Eliashberg equations, 2 runs (3 atoms): 39 min (486 k-points, 18-point q-mesh, 9,216-point fine k- and q-mesh) and 58 min (288 k-points, 36-point q-mesh, 18,432-point fine k- and q-mesh) on 60 vCPUs (Intel Xeon).", "Together these used 97 vCPU-hours."]}}